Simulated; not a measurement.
{"material": "amorphous Sc₀.₉Si₀.₁O₁.₅₅ on Ge", "family": "amorphous insulators on silicon, germanium and other cubic channels", "design": {"channel": "Ge", "host": "Sc", "guest": "Si", "share": 0.1, "nitrogen": 0}, "what": "one periodic stack of amorphous Sc₀.₉Si₀.₁O₁.₅₅ and Ge(001), with two interfaces", "formula": "Sc46Ge88O95Si5", "method": "A stack is periodic, with two abrupt interfaces on Ge(001), and has no native oxide, interlayer, hydrogen or fixed charge. The insulator has just enough extra anions to take the electrons of the faces' cut bonds. The insulator was melted and quenched between the faces by the learned potential PET-MAD, with every mass set to 25 u, under restraints that keep the channel whole, its back bonds free of anions, the anions apart and the film unpolarised. Then r²SCAN relaxed it for up to about eight steps at one k-point, with the channel's inner planes held, and lined up the two sides by the potentials at their atoms. The insulator's edges are medians over 6 cells of the glass alone, which PET-MAD quenched and r²SCAN relaxed. They are from PBE0 with 1/ε∞ of exact exchange, in one snapshot of PET-MAD's zero-point and 300 K vibrations. The channel's edges are HSE06's at r²SCAN's lattice, with the valence edge raised as spin–orbit coupling raises r²SCAN's. The code is our DFT code, but for the channel's lattice and spin–orbit shift and the glass's ε∞, which are VASP's.", "check_against_measurements": {"summary": "This method failed its check, against internal photoemission from one group on 12 channels and photoemission from seven groups on silicon. Between channels, a change in the insulator's conduction edge over the channel's valence edge was 0.68 eV off (root mean square), where 0.5 was allowed and predicting no change gives 0.70. A change of insulator was 0.69 eV off for electrons, against 0.64, and 0.87 for holes, against 0.92. Without silica, both were about twice as far off as predicting no change. Against internal photoemission, the conduction edges of insulators other than silica lay 0.5 eV too low on silicon, on average, and 0.5 eV too high on germanium. Barriers for holes were 0.7 eV too high on average, and Al₂O₃'s and HfO₂'s on silicon 0.9 to 2.3 eV too high. Nine of the alloy channels weren't compared, SiGe among them. The channel's gap, which the barrier for electrons subtracts, is unchecked, as are the density, the permittivity and the bonds.", "properties": {}}, "caveats": ["The potential feels no long-range field, and it sets where the ions near the interface end up, and so the interface's dipole. Melting eight pairs again in r²SCAN moved their mean barriers by up to 0.7 eV, and the standard errors leave that out.", "A stack has a gap if r²SCAN gives it over 0.3 eV at its one k-point. The others are averaged in, and the mean is unsound if they are the majority.", "By our own rule, a cell is partly crystallised if its cations' strongest Bragg peak is over half a perfect crystal's. Glassy ones have 0.15 to 0.4 of it, and some lie between.", "The hybrid's gaps of these glasses can miss those of real films by about 2 eV either way. Silica's is 9.9 eV against a measured 8.9 (Afanas'ev and Stesmans, 2000)."], "this_stack": {"electron_barrier_ev": 2.753, "hole_barrier_ev": 2.792, "r2scan_gap_at_one_k_point_ev": 0.824}, "mean_of_all_stacks": {"electron_barrier_ev": 2.88, "hole_barrier_ev": 2.667, "percent_with_a_gap": 100.0}, "partly_crystallised": false, "strongest_bragg_peak_of_the_cations": 0.299, "mean_atom_of_the_channel_faces": {"bonds_to_insulator_anions": 2.062, "bonds_to_insulator_cations": 0.0, "bonds_along_the_face": 0.0, "share_with_under_four_bonds": 0.062}, "largest_force_left_ev_angstrom": 1.287, "quench_ps": 13.8, "structure_from_learned_potential": {"lattice_angstrom": [[11.361, 0.0, 0.0], [0.0, 11.361, 0.0], [0.0, 0.0, 31.442]], "sites_fractional": [["Ge", 0.9899, 0.9943, 0.4575], ["Ge", 0.2072, 0.2142, 0.4514], ["Ge", 0.9873, 0.4852, 0.4423], ["Ge", 0.2942, 0.8048, 0.4745], ["Ge", 0.5146, 0.0254, 0.4646], ["Ge", 0.7746, 0.2742, 0.4502], ["Ge", 0.5199, 0.508, 0.4482], ["Ge", 0.7327, 0.7094, 0.4539], ["Ge", 0.1261, 0.3667, 0.4032], ["Ge", 0.3763, 0.1187, 0.4095], ["Ge", 0.1323, 0.8797, 0.414], ["Ge", 0.3726, 0.6417, 0.4157], ["Ge", 0.629, 0.372, 0.4026], ["Ge", 0.8766, 0.1177, 0.4075], ["Ge", 0.619, 0.8726, 0.4133], ["Ge", 0.8713, 0.6239, 0.4017], ["Ge", 0.9959, 0.2457, 0.3604], ["Ge", 0.2515, 0.9974, 0.3631], ["Ge", 0.0067, 0.7543, 0.3639], ["Ge", 0.256, 0.5053, 0.3651], ["Ge", 0.496, 0.2469, 0.3623], ["Ge", 0.7452, 0.9938, 0.3643], ["Ge", 0.4995, 0.7515, 0.3641], ["Ge", 0.7488, 0.499, 0.3584], ["Ge", 0.125, 0.125, 0.3162], ["Ge", 0.375, 0.375, 0.3162], ["Ge", 0.125, 0.625, 0.3162], ["Ge", 0.375, 0.875, 0.3162], ["Ge", 0.625, 0.125, 0.3162], ["Ge", 0.875, 0.375, 0.3162], ["Ge", 0.625, 0.625, 0.3162], ["Ge", 0.875, 0.875, 0.3162], ["Ge", 0.0, 0.0, 0.271], ["Ge", 0.25, 0.25, 0.271], ["Ge", 0.0, 0.5, 0.271], ["Ge", 0.25, 0.75, 0.271], ["Ge", 0.5, 0.0, 0.271], ["Ge", 0.75, 0.25, 0.271], ["Ge", 0.5, 0.5, 0.271], ["Ge", 0.75, 0.75, 0.271], ["Ge", 0.125, 0.375, 0.2258], ["Ge", 0.375, 0.125, 0.2258], ["Ge", 0.125, 0.875, 0.2258], ["Ge", 0.375, 0.625, 0.2258], ["Ge", 0.625, 0.375, 0.2258], ["Ge", 0.875, 0.125, 0.2258], ["Ge", 0.625, 0.875, 0.2258], ["Ge", 0.875, 0.625, 0.2258], ["Ge", 0.0, 0.25, 0.1807], ["Ge", 0.25, 0.0, 0.1807], ["Ge", 0.0, 0.75, 0.1807], ["Ge", 0.25, 0.5, 0.1807], ["Ge", 0.5, 0.25, 0.1807], ["Ge", 0.75, 0.0, 0.1807], ["Ge", 0.5, 0.75, 0.1807], ["Ge", 0.75, 0.5, 0.1807], ["Ge", 0.125, 0.125, 0.1355], ["Ge", 0.375, 0.375, 0.1355], ["Ge", 0.125, 0.625, 0.1355], ["Ge", 0.375, 0.875, 0.1355], ["Ge", 0.625, 0.125, 0.1355], ["Ge", 0.875, 0.375, 0.1355], ["Ge", 0.625, 0.625, 0.1355], ["Ge", 0.875, 0.875, 0.1355], ["Ge", 0.9985, 0.0013, 0.0889], ["Ge", 0.2494, 0.2514, 0.0875], ["Ge", 0.9972, 0.5016, 0.0895], ["Ge", 0.2539, 0.7498, 0.0917], ["Ge", 0.5017, 0.0049, 0.0889], ["Ge", 0.754, 0.2481, 0.0884], ["Ge", 0.4982, 0.5026, 0.0892], ["Ge", 0.7512, 0.7522, 0.0874], ["Ge", 0.121, 0.379, 0.0434], ["Ge", 0.3836, 0.1356, 0.0412], ["Ge", 0.1381, 0.8797, 0.0474], ["Ge", 0.3791, 0.6347, 0.0447], ["Ge", 0.6328, 0.3885, 0.045], ["Ge", 0.8948, 0.1396, 0.0411], ["Ge", 0.6353, 0.8895, 0.0428], ["Ge", 0.8819, 0.6305, 0.0416], ["Ge", 0.9905, 0.2962, 0.9856], ["Ge", 0.2787, 0.9849, 0.9995], ["Ge", 0.0291, 0.7479, 0.001], ["Ge", 0.2278, 0.5317, 0.0032], ["Ge", 0.532, 0.2513, 0.9976], ["Ge", 0.7502, 0.0297, 0.9935], ["Ge", 0.4899, 0.7804, 0.0019], ["Ge", 0.7725, 0.4894, 0.9958], ["Sc", 0.9563, 0.5513, 0.8298], ["O", 0.7039, 0.0707, 0.8517], ["O", 0.0532, 0.4156, 0.8612], ["O", 0.313, 0.3882, 0.5749], ["Si", 0.2815, 0.3298, 0.7418], ["Sc", 0.3965, 0.2892, 0.5248], ["O", 0.0111, 0.7089, 0.5613], ["O", 0.8415, 0.1974, 0.7556], ["Sc", 0.6781, 0.8268, 0.6951], ["O", 0.7547, 0.279, 0.8906], ["Sc", 0.2388, 0.575, 0.6757], ["O", 0.0142, 0.1018, 0.6873], ["Sc", 0.6761, 0.4431, 0.8847], ["O", 0.8798, 0.4291, 0.7897], ["O", 0.1865, 0.7286, 0.6405], ["O", 0.3533, 0.2695, 0.8792], ["O", 0.9993, 0.3574, 0.7211], ["O", 0.6574, 0.3893, 0.8246], ["O", 0.7682, 0.1672, 0.6769], ["O", 0.0108, 0.8964, 0.6251], ["Sc", 0.4665, 0.0126, 0.7248], ["Sc", 0.6423, 0.1453, 0.912], ["Sc", 0.8484, 0.0579, 0.7141], ["Sc", 0.1165, 0.524, 0.912], ["Si", 0.5514, 0.2617, 0.7463], ["O", 0.5532, 0.3124, 0.5608], ["O", 0.2149, 0.0353, 0.9501], ["O", 0.2975, 0.9126, 0.6097], ["O", 0.4161, 0.3001, 0.7587], ["O", 0.9748, 0.1466, 0.5732], ["O", 0.9185, 0.3213, 0.6442], ["O", 0.2757, 0.5035, 0.8713], ["O", 0.5212, 0.8884, 0.7846], ["O", 0.5381, 0.1739, 0.7053], ["O", 0.2305, 0.2669, 0.5029], ["Sc", 0.883, 0.2967, 0.5845], ["O", 0.7637, 0.0168, 0.9356], ["O", 0.3257, 0.0016, 0.7649], ["Sc", 0.7533, 0.2423, 0.8196], ["O", 0.0308, 0.3917, 0.9416], ["Sc", 0.9283, 0.8424, 0.5307], ["O", 0.626, 0.382, 0.6484], ["O", 0.5214, 0.2982, 0.9435], ["O", 0.2239, 0.2295, 0.71], ["O", 0.1722, 0.4355, 0.6417], ["O", 0.4929, 0.0375, 0.9046], ["Sc", 0.5526, 0.8574, 0.9074], ["O", 0.9296, 0.2013, 0.8344], ["O", 0.8603, 0.6667, 0.7796], ["O", 0.4953, 0.8531, 0.6965], ["O", 0.3041, 0.0872, 0.5587], ["Sc", 0.0383, 0.8002, 0.6771], ["O", 0.0782, 0.9439, 0.5425], ["O", 0.6554, 0.0213, 0.4886], ["O", 0.7426, 0.1764, 0.5913], ["O", 0.9766, 0.8476, 0.9624], ["O", 0.3191, 0.7329, 0.7988], ["Sc", 0.4701, 0.7181, 0.751], ["O", 0.0829, 0.5767, 0.7875], ["O", 0.2708, 0.7905, 0.5298], ["O", 0.0662, 0.3995, 0.5682], ["O", 0.818, 0.7427, 0.4977], ["Sc", 0.6605, 0.8795, 0.5952], ["O", 0.8823, 0.8439, 0.7222], ["O", 0.7252, 0.8113, 0.8892], ["O", 0.4795, 0.424, 0.4926], ["Si", 0.1832, 0.3687, 0.5964], ["O", 0.08, 0.1011, 0.7759], ["Sc", 0.8911, 0.0238, 0.6101], ["Sc", 0.9757, 0.2707, 0.8903], ["Sc", 0.6934, 0.5237, 0.7861], ["O", 0.5518, 0.0074, 0.5776], ["O", 0.2752, 0.4701, 0.955], ["Sc", 0.9779, 0.5416, 0.5442], ["O", 0.53, 0.6024, 0.7985], ["O", 0.3215, 0.6978, 0.7149], ["O", 0.5141, 0.5158, 0.8879], ["Sc", 0.2163, 0.3442, 0.8458], ["Sc", 0.0928, 0.0543, 0.8354], ["O", 0.1008, 0.1077, 0.474], ["Sc", 0.6596, 0.9911, 0.7921], ["Sc", 0.1851, 0.0506, 0.7265], ["O", 0.7145, 0.2727, 0.5018], ["O", 0.042, 0.5553, 0.4869], ["O", 0.5055, 0.7742, 0.584], ["O", 0.4152, 0.9115, 0.4874], ["Sc", 0.1459, 0.8189, 0.5846], ["O", 0.9891, 0.6331, 0.8905], ["O", 0.8431, 0.3492, 0.9922], ["O", 0.5693, 0.5441, 0.5754], ["Si", 0.9008, 0.806, 0.7737], ["Sc", 0.0363, 0.0041, 0.9398], ["Sc", 0.9652, 0.5301, 0.7384], ["O", 0.2818, 0.4572, 0.7203], ["O", 0.3309, 0.0249, 0.6812], ["Sc", 0.6555, 0.5373, 0.6813], ["Sc", 0.3119, 0.8426, 0.6711], ["Sc", 0.318, 0.1136, 0.6232], ["O", 0.1369, 0.192, 0.8741], ["O", 0.6335, 0.1365, 0.9818], ["Sc", 0.8203, 0.6665, 0.9049], ["O", 0.4378, 0.579, 0.6385], ["O", 0.8198, 0.8969, 0.8043], ["Sc", 0.3978, 0.4111, 0.9134], ["Sc", 0.8183, 0.9483, 0.8706], ["O", 0.2567, 0.9958, 0.8533], ["O", 0.9895, 0.9776, 0.8812], ["O", 0.1622, 0.8758, 0.7098], ["O", 0.9813, 0.1717, 0.9489], ["Sc", 0.6545, 0.4402, 0.5324], ["O", 0.8097, 0.9253, 0.5655], ["O", 0.1744, 0.2267, 0.6115], ["O", 0.6435, 0.5841, 0.475], ["O", 0.5598, 0.7435, 0.9548], ["O", 0.4449, 0.7895, 0.8671], ["Sc", 0.635, 0.1397, 0.5383], ["O", 0.6043, 0.1718, 0.7838], ["O", 0.6391, 0.3767, 0.7376], ["O", 0.7445, 0.9288, 0.6475], ["O", 0.629, 0.663, 0.7261], ["O", 0.648, 0.6878, 0.6387], ["O", 0.4441, 0.2286, 0.628], ["O", 0.3821, 0.8804, 0.9792], ["O", 0.7518, 0.5358, 0.9424], ["Sc", 0.9995, 0.2636, 0.7773], ["Sc", 0.3647, 0.8955, 0.8169], ["O", 0.0385, 0.8218, 0.7865], ["Sc", 0.6223, 0.2046, 0.6426], ["O", 0.8866, 0.3788, 0.4627], ["Sc", 0.4733, 0.402, 0.6104], ["Sc", 0.1685, 0.7134, 0.7615], ["Sc", 0.4184, 0.6236, 0.8462], ["O", 0.8133, 0.5082, 0.7021], ["Si", 0.5333, 0.6504, 0.608], ["Sc", 0.3975, 0.9227, 0.5577], ["Sc", 0.0728, 0.2668, 0.6702], ["Sc", 0.8205, 0.3244, 0.7019], ["O", 0.1953, 0.3231, 0.7845], ["O", 0.8226, 0.4537, 0.555], ["O", 0.4767, 0.1506, 0.4993], ["O", 0.6837, 0.9768, 0.731], ["O", 0.0763, 0.6393, 0.7065], ["O", 0.1237, 0.6343, 0.9756], ["Sc", 0.1303, 0.1129, 0.5431], ["O", 0.777, 0.5683, 0.8562], ["Sc", 0.3204, 0.1021, 0.8966]]}, "structure_after_r2scan": {"lattice_angstrom": [[11.361, 0.0, 0.0], [0.0, 11.361, 0.0], [0.0, 0.0, 31.442]], "sites_fractional": [["Ge", 0.9883, 0.9956, 0.4608], ["Ge", 0.2034, 0.2175, 0.4522], ["Ge", 0.9718, 0.4821, 0.4443], ["Ge", 0.2789, 0.7919, 0.4701], ["Ge", 0.4665, 0.0366, 0.4632], ["Ge", 0.7743, 0.2626, 0.4497], ["Ge", 0.5276, 0.513, 0.4472], ["Ge", 0.7439, 0.709, 0.4543], ["Ge", 0.1178, 0.3693, 0.4058], ["Ge", 0.3585, 0.1254, 0.4055], ["Ge", 0.1238, 0.88, 0.4145], ["Ge", 0.3757, 0.6421, 0.4156], ["Ge", 0.6277, 0.367, 0.4039], ["Ge", 0.8871, 0.1202, 0.4073], ["Ge", 0.6458, 0.882, 0.4187], ["Ge", 0.8719, 0.6234, 0.4006], ["Ge", 0.9981, 0.2482, 0.3596], ["Ge", 0.2439, 0.9913, 0.3617], ["Ge", 0.0063, 0.7541, 0.3627], ["Ge", 0.2543, 0.5043, 0.3657], ["Ge", 0.4948, 0.2474, 0.3614], ["Ge", 0.7534, 0.0007, 0.3636], ["Ge", 0.5047, 0.7626, 0.3673], ["Ge", 0.747, 0.4956, 0.3586], ["Ge", 0.125, 0.125, 0.3162], ["Ge", 0.375, 0.375, 0.3162], ["Ge", 0.125, 0.625, 0.3162], ["Ge", 0.375, 0.875, 0.3162], ["Ge", 0.625, 0.125, 0.3162], ["Ge", 0.875, 0.375, 0.3162], ["Ge", 0.625, 0.625, 0.3162], ["Ge", 0.875, 0.875, 0.3162], ["Ge", 0.0, 0.0, 0.271], ["Ge", 0.25, 0.25, 0.271], ["Ge", 0.0, 0.5, 0.271], ["Ge", 0.25, 0.75, 0.271], ["Ge", 0.5, 0.0, 0.271], ["Ge", 0.75, 0.25, 0.271], ["Ge", 0.5, 0.5, 0.271], ["Ge", 0.75, 0.75, 0.271], ["Ge", 0.125, 0.375, 0.2258], ["Ge", 0.375, 0.125, 0.2258], ["Ge", 0.125, 0.875, 0.2258], ["Ge", 0.375, 0.625, 0.2258], ["Ge", 0.625, 0.375, 0.2258], ["Ge", 0.875, 0.125, 0.2258], ["Ge", 0.625, 0.875, 0.2258], ["Ge", 0.875, 0.625, 0.2258], ["Ge", 0.0, 0.25, 0.1807], ["Ge", 0.25, 0.0, 0.1807], ["Ge", 0.0, 0.75, 0.1807], ["Ge", 0.25, 0.5, 0.1807], ["Ge", 0.5, 0.25, 0.1807], ["Ge", 0.75, 0.0, 0.1807], ["Ge", 0.5, 0.75, 0.1807], ["Ge", 0.75, 0.5, 0.1807], ["Ge", 0.125, 0.125, 0.1355], ["Ge", 0.375, 0.375, 0.1355], ["Ge", 0.125, 0.625, 0.1355], ["Ge", 0.375, 0.875, 0.1355], ["Ge", 0.625, 0.125, 0.1355], ["Ge", 0.875, 0.375, 0.1355], ["Ge", 0.625, 0.625, 0.1355], ["Ge", 0.875, 0.875, 0.1355], ["Ge", 0.9981, 0.001, 0.0893], ["Ge", 0.249, 0.252, 0.0883], ["Ge", 0.9962, 0.5014, 0.0901], ["Ge", 0.2534, 0.7499, 0.0921], ["Ge", 0.5009, 0.0064, 0.0889], ["Ge", 0.7515, 0.2482, 0.0889], ["Ge", 0.4963, 0.5029, 0.0901], ["Ge", 0.7499, 0.7523, 0.0883], ["Ge", 0.1161, 0.3744, 0.0445], ["Ge", 0.3812, 0.1366, 0.0406], ["Ge", 0.1352, 0.8777, 0.0476], ["Ge", 0.3765, 0.6325, 0.0446], ["Ge", 0.6284, 0.3867, 0.0459], ["Ge", 0.8876, 0.134, 0.0414], ["Ge", 0.6314, 0.8866, 0.0434], ["Ge", 0.8778, 0.6286, 0.0419], ["Ge", 0.9827, 0.2828, 0.9891], ["Ge", 0.2778, 0.9816, 0.0009], ["Ge", 0.0257, 0.7445, 0.0019], ["Ge", 0.2228, 0.5268, 0.006], ["Ge", 0.5324, 0.2513, 0.9973], ["Ge", 0.7428, 0.026, 0.994], ["Ge", 0.4881, 0.7769, 0.0029], ["Ge", 0.7687, 0.4831, 0.9976], ["Sc", 0.9506, 0.5381, 0.8341], ["O", 0.7025, 0.0636, 0.8525], ["O", 0.0448, 0.4079, 0.8661], ["O", 0.3493, 0.3657, 0.582], ["Si", 0.2684, 0.308, 0.7479], ["Sc", 0.4131, 0.3031, 0.5237], ["O", 0.0139, 0.6915, 0.5652], ["O", 0.8325, 0.1931, 0.7537], ["Sc", 0.6592, 0.8196, 0.694], ["O", 0.7561, 0.2749, 0.8902], ["Sc", 0.2169, 0.5512, 0.6837], ["O", 0.0298, 0.0845, 0.6858], ["Sc", 0.6671, 0.4359, 0.8881], ["O", 0.8805, 0.4074, 0.7947], ["O", 0.1801, 0.7042, 0.6446], ["O", 0.3445, 0.2666, 0.8825], ["O", 0.9981, 0.3427, 0.7192], ["O", 0.6511, 0.3905, 0.8268], ["O", 0.8087, 0.117, 0.6732], ["O", 0.0094, 0.8786, 0.6297], ["Sc", 0.4445, 0.0015, 0.7289], ["Sc", 0.6394, 0.1385, 0.9111], ["Sc", 0.877, 0.0404, 0.7243], ["Sc", 0.1079, 0.5153, 0.9166], ["Si", 0.5376, 0.2504, 0.7504], ["O", 0.5792, 0.303, 0.5571], ["O", 0.2127, 0.0299, 0.9514], ["O", 0.3076, 0.88, 0.6111], ["O", 0.3996, 0.2685, 0.7646], ["O", 0.9801, 0.1283, 0.578], ["O", 0.931, 0.3045, 0.6403], ["O", 0.2663, 0.4993, 0.8744], ["O", 0.5112, 0.8973, 0.7863], ["O", 0.5352, 0.1558, 0.7104], ["O", 0.2556, 0.2726, 0.5003], ["Sc", 0.8741, 0.2682, 0.5831], ["O", 0.7518, 0.0067, 0.9364], ["O", 0.3063, 0.991, 0.767], ["Sc", 0.7545, 0.2498, 0.8189], ["O", 0.0282, 0.378, 0.9454], ["Sc", 0.9301, 0.8288, 0.5362], ["O", 0.6597, 0.3269, 0.6561], ["O", 0.5241, 0.3018, 0.9433], ["O", 0.2179, 0.2123, 0.7138], ["O", 0.1905, 0.4079, 0.6452], ["O", 0.4875, 0.0363, 0.905], ["Sc", 0.5492, 0.8575, 0.9084], ["O", 0.9316, 0.1916, 0.8351], ["O", 0.8479, 0.6535, 0.7813], ["O", 0.4812, 0.8385, 0.7028], ["O", 0.3035, 0.0466, 0.558], ["Sc", 0.032, 0.7782, 0.6804], ["O", 0.0811, 0.9243, 0.5468], ["O", 0.618, 0.992, 0.4617], ["O", 0.7423, 0.1456, 0.5936], ["O", 0.9739, 0.8404, 0.9617], ["O", 0.3116, 0.7266, 0.8006], ["Sc", 0.4608, 0.7088, 0.7532], ["O", 0.0738, 0.5588, 0.7909], ["O", 0.2685, 0.7658, 0.5255], ["O", 0.1091, 0.3921, 0.5674], ["O", 0.8164, 0.7438, 0.5005], ["Sc", 0.6562, 0.8546, 0.5931], ["O", 0.8911, 0.8316, 0.7247], ["O", 0.7186, 0.8052, 0.8893], ["O", 0.5011, 0.4288, 0.4936], ["Si", 0.2131, 0.3487, 0.5987], ["O", 0.044, 0.074, 0.7719], ["Sc", 0.8937, 0.018, 0.6175], ["Sc", 0.965, 0.2623, 0.8936], ["Sc", 0.6815, 0.5397, 0.7945], ["O", 0.5558, 0.9658, 0.5594], ["O", 0.2693, 0.4642, 0.9578], ["Sc", 0.9982, 0.5207, 0.5487], ["O", 0.5235, 0.6097, 0.8045], ["O", 0.3177, 0.6722, 0.7161], ["O", 0.5061, 0.5142, 0.8898], ["Sc", 0.2056, 0.3365, 0.8501], ["Sc", 0.0804, 0.0559, 0.8356], ["O", 0.1067, 0.1082, 0.4784], ["Sc", 0.658, 0.9901, 0.7917], ["Sc", 0.1708, 0.0317, 0.7254], ["O", 0.7351, 0.2293, 0.503], ["O", 0.0334, 0.5446, 0.4892], ["O", 0.5057, 0.7342, 0.5845], ["O", 0.3961, 0.9041, 0.4823], ["Sc", 0.1427, 0.799, 0.5893], ["O", 0.9778, 0.6223, 0.894], ["O", 0.8367, 0.3433, 0.992], ["O", 0.615, 0.5238, 0.5772], ["Si", 0.896, 0.7913, 0.7762], ["Sc", 0.0365, 0.9958, 0.9395], ["Sc", 0.9499, 0.508, 0.7416], ["O", 0.267, 0.4391, 0.7299], ["O", 0.3206, 0.0063, 0.6814], ["Sc", 0.6346, 0.4958, 0.6936], ["Sc", 0.3055, 0.8198, 0.6736], ["Sc", 0.3341, 0.0795, 0.62], ["O", 0.1299, 0.1849, 0.8781], ["O", 0.6319, 0.1367, 0.9814], ["Sc", 0.81, 0.6613, 0.9077], ["O", 0.5046, 0.5334, 0.6448], ["O", 0.8171, 0.8868, 0.8051], ["Sc", 0.3906, 0.4091, 0.9158], ["Sc", 0.8138, 0.9407, 0.8709], ["O", 0.2462, 0.9946, 0.8539], ["O", 0.9853, 0.9727, 0.881], ["O", 0.1575, 0.8514, 0.7134], ["O", 0.9731, 0.1589, 0.9505], ["Sc", 0.6798, 0.4328, 0.5283], ["O", 0.8171, 0.9045, 0.5749], ["O", 0.1968, 0.2052, 0.6109], ["O", 0.6495, 0.59, 0.4735], ["O", 0.557, 0.7421, 0.9552], ["O", 0.434, 0.7896, 0.87], ["Sc", 0.6304, 0.1288, 0.5431], ["O", 0.6054, 0.1726, 0.7873], ["O", 0.5966, 0.3784, 0.7407], ["O", 0.6685, 0.9426, 0.6465], ["O", 0.6181, 0.6482, 0.7286], ["O", 0.6685, 0.7001, 0.6372], ["O", 0.4833, 0.1739, 0.6213], ["O", 0.3811, 0.8783, 0.9806], ["O", 0.743, 0.5292, 0.9442], ["Sc", 0.9908, 0.2538, 0.7764], ["Sc", 0.3549, 0.8913, 0.8195], ["O", 0.0317, 0.799, 0.7914], ["Sc", 0.6391, 0.1292, 0.6518], ["O", 0.8497, 0.3962, 0.4639], ["Sc", 0.5232, 0.3595, 0.6137], ["Sc", 0.1593, 0.6963, 0.766], ["Sc", 0.4061, 0.623, 0.8509], ["O", 0.8031, 0.4788, 0.706], ["Si", 0.5682, 0.6248, 0.61], ["Sc", 0.3954, 0.8807, 0.5543], ["Sc", 0.085, 0.2508, 0.6692], ["Sc", 0.8258, 0.3015, 0.6914], ["O", 0.179, 0.2938, 0.7896], ["O", 0.8441, 0.4274, 0.5543], ["O", 0.4827, 0.1479, 0.502], ["O", 0.6974, 0.9614, 0.7324], ["O", 0.0647, 0.617, 0.7106], ["O", 0.1189, 0.6284, 0.9778], ["Sc", 0.1352, 0.089, 0.5464], ["O", 0.767, 0.5643, 0.8579], ["Sc", 0.3115, 0.0981, 0.898]]}, "definitions": "The barrier for holes is the channel's valence edge less the insulator's, and that for electrons is the insulator's conduction edge less the channel's. By our own rule, the glass's valence edge passes over one filled level for every 20 anions, which in oxides usually puts it 0.2 to 0.7 eV under the highest, and with nitrogen can put it further. Its conduction edge passes over up to as many empty levels that are spread over fewer than ten atoms.", "run_times": ["r²SCAN and HSE06 on the channel's crystal in our DFT code (8 atoms): 44 s on 16 vCPUs (Intel Xeon).", "melt, quench and vibrations of the glass with PET-MAD, 6 runs (107 atoms): 1,843 to 2,151 s each on 4 vCPUs (AMD EPYC).", "r²SCAN relaxation of the glass in our DFT code, 6 runs (107 atoms): 164 to 900 s each on 16 vCPUs (AMD EPYC, Intel Xeon).", "levels of the glass in our DFT code, once with HSE06 and twice with dielectric-dependent PBE0, 6 runs (107 atoms): 231 to 603 s each on 16 vCPUs (AMD EPYC, Intel Xeon).", "melt and quench of the insulator on the channel with PET-MAD, 10 runs (234 atoms): 520 to 1,463 s each on 16 vCPUs (AMD EPYC, Intel Xeon).", "r²SCAN relaxation of the stack in our DFT code, 10 runs (234 atoms): 180 to 473 s each on 16 vCPUs (AMD EPYC, Intel Xeon)."]}